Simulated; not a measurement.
{"film": "amorphous Ga₂O₃", "defect": "two H in an oxygen vacancy", "method": "Plane-wave PAW DFT in VASP 6.6.1, with the potentials In_d, Ga_d_GW, Zn, O and H, at 450 eV, in a periodic amorphous cell of about 72 metal atoms, made self-consistent at the one k-point (¼, ¼, ¼). Each run begins with a rough one in PBEsol, which in a charged cell gives a BRMIX warning, as it starts from neutral atoms. Every run is a single point at a structure that r²SCAN relaxed in our DFT code, in a cell that a learned potential had quenched. A defect's structure is a minimum from a search about one site. It needn't be the lowest there, nor its charge the stable one. The cell has one defect for about 100 O, and a uniform background cancels any charge. Its O are matched to the perfect film's by the least movement, which also names any vacant site, and a distance from the defect is from the nearest of that site and its H. r²SCAN and LAK are meta-GGAs, and HSE06 is a screened hybrid. A quadrupole coupling, as NMR sees it, is C_Q = eQV_zz/h, where V_zz is the largest principal value in size of the electric field gradient at the nucleus, with the atoms at rest and no spin. η is that tensor's asymmetry, from 0 to 1, and near 1 the sign of C_Q means little. Q is 2.85783 for ²H, −25.58 for ¹⁷O, 772 for ¹¹⁵In, 107 for ⁷¹Ga and 122 for ⁶⁷Zn, in mb (Pyykkö, Mol. Phys. 116, 1328, 2018), the last good to 8%. The cores are frozen, so their polarisation is left out. The atoms described are any H, any hydroxyl's O, the nearest metal to any H on metal and, where electrons are trapped, the nearby metal or pair of metals whose spheres gain most s electrons in r²SCAN. Beside an H, those must also match the metals that hold the electrons in our DFT code. If that leaves no O or no metal, the most changed one is added, which is that within 4 Å whose 1s level the defect moves most, up or down. In, Ga and Zn count as bonded to O within 2.65, 2.35 and 2.5 Å, and to H within 2.45, 2.2 and 2.25, and H to O within 1.3.", "film's_making": "The film is modelled by 8 cubic, periodic and stoichiometric cells of 180 atoms, with no surface and no hydrogen of their own. A learned potential cooled each from a melt, at 10 K/ps from 1,900 to 700 K, at no pressure. r²SCAN relaxed the cells to zero pressure, though a cube keeps a shear stress of about 1 GPa, and aged them: it put a vacancy (neutral, and +2) or a proton at each O, or a hydride beside each metal atom, relaxed, undid that and relaxed again, and kept any form that was over 0.04 eV lower with no O–O or metal–metal bond. A wider search can still find lower ones. A sputtered or ALD film isn't made so, and its structure may differ.", "known_errors": "Against PySCF's r²SCAN with all electrons in 11 small molecules, the gradients at In, Ga and Zn were on average 10 to 12% too small with the usual potentials, and 2 to 4% with semicore ones, which free the next s and p shells. With either they were about 4% too small at O, and 3% too large at H. In four cells of amorphous InGaZnO₄, semicore potentials raised In's by 10%, Ga's by 9% and Zn's by 4%. No value here is corrected for that. In five defects' cells with the usual potentials, a cutoff of 600 eV or four k-points moved an element's in r²SCAN by under 1% on average. No larger cell was tried, and no second code has repeated a film.", "lab_check": "Against seven measured couplings of Zn, Ga and O in crystalline oxides and hydroxides, r²SCAN's median miss was 20%, which misses our bar of 15%, LAK's 20% and HSE06's 18%. r²SCAN's were 20 to 26% too small at three Ga, 43% at the one Zn, and up to 17% too large at three O. With semicore potentials, which we tried afterwards, its median miss was 18%. We found none at In or H, or in a film.", "series": "Quadrupole couplings: pairs of H in oxygen vacancies in amorphous Ga₂O₃", "cell": {"name": "cell 3, site 104", "atoms_with_no_defect": "Ga72 O108", "side_Å": 12.74, "film's_density_g/cm³": 5.26}, "charge": "+2", "hydrogen_is": "one H on metal and a hydroxyl", "metals_about_the_vacant_site_in_the_perfect_film": "Ga3", "atoms_within_4_Å_of_the_defect_or_described_below,_by_their_numbers_in_this_cell,_xyz_in_Å": "the vacant site: 0.03 0.13 0.11; H 179: 0.00 0.00 0.00; H 180: 3.07 3.00 -0.80; O 120: 2.81 2.56 -1.66; O 163: 3.43 3.09 0.76; Ga 22: -0.33 -1.06 -1.19; Ga 7: 1.64 -0.55 0.90; Ga 6: -1.04 1.56 1.35; Ga 61: 3.65 0.89 -1.32; O 171: 0.60 0.30 2.31; O 85: 1.48 -1.79 -0.53; Ga 12: 3.37 3.50 -3.26; O 80: 0.55 2.55 0.68; O 118: -1.83 1.82 -0.33; Ga 36: 1.82 3.84 1.36; O 121: 3.55 5.16 -2.31; O 175: -1.93 -0.01 1.94; O 90: -1.93 -0.26 -1.93; Ga 39: -0.20 2.62 -1.06; Ga 9: 5.22 3.63 0.83; O 116: 3.12 0.42 0.38; O 161: 5.38 1.44 -1.55; Ga 24: -0.68 -1.18 2.60; O 158: 0.13 1.56 -2.49; O 87: 0.62 -0.98 -2.85; O 166: -1.23 -2.68 -1.14; O 73: -0.41 -2.71 1.60; O 102: 5.95 4.43 -0.61; Ga 1: 4.05 1.30 1.75; O 154: 1.05 5.28 0.44; Ga 17: -3.27 0.45 -0.75; O 107: 3.81 6.14 0.37; O 160: 5.72 1.85 1.08; Ga 5: 5.01 5.84 -1.45; O 108: 2.17 2.33 -4.18; O 176: 2.33 -1.95 1.91; O 104: 3.03 -0.25 -2.58; O 127: 5.07 3.18 -3.93; Ga 27: -1.50 0.93 -3.35; Ga 32: 2.15 -6.11 -0.20; O 130: -3.56 -1.47 -0.34; Ga 16: 2.10 -2.18 -2.42", "nuclei": [{"nucleus": "²H of atom 179", "is": "an H on metal", "neighbours_(and_how_many_O_each_metal_has)": "Ga at 1.63 Å (4 O), Ga at 1.95 Å (4 O); nearest O at 2.38 and 2.40 Å", "C_Q_MHz": {"r²SCAN": 0.058, "LAK": 0.06, "HSE06": 0.059}, "η": {"r²SCAN": 0.54, "LAK": 0.54, "HSE06": 0.55}}, {"nucleus": "²H of atom 180", "is": "a hydroxyl's H", "neighbours_(and_how_many_O_each_metal_has)": "nearest O at 0.998 and 1.61 Å; its O has Ga at 1.89 Å (4 O), Ga at 1.94 Å (5 O)", "C_Q_MHz": {"r²SCAN": 0.196, "LAK": 0.194, "HSE06": 0.196}, "η": {"r²SCAN": 0.04, "LAK": 0.05, "HSE06": 0.04}}, {"nucleus": "¹⁷O of atom 120", "is": "a hydroxyl's O", "neighbours_(and_how_many_O_each_metal_has)": "Ga at 1.89 Å (4 O), Ga at 1.94 Å (5 O); H at 0.998 Å", "from_the_defect_Å": 1.0, "in_the_perfect_film": "Ga at 1.89 Å (4 O), Ga at 1.93 Å (4 O), Ga at 1.94 Å (5 O)", "moved_from_there_Å": 0.44, "in_the_perfect_film_in_r²SCAN": {"C_Q_MHz": 7.34, "η": 0.36}, "C_Q_MHz": {"r²SCAN": 4.71, "LAK": 4.58, "HSE06": 4.85}, "η": {"r²SCAN": 0.67, "LAK": 0.79, "HSE06": 0.65}}, {"nucleus": "⁷¹Ga of atom 22", "is": "the nearest metal to an H on metal", "neighbours": "O at 1.85, 1.91, 1.93 and 2.06 Å; H at 1.63 Å; nearest metal Ga at 2.92 Å", "from_the_defect_Å": 1.63, "in_the_perfect_film": "O at 1.81, 1.86, 1.92, 1.94 and 2.10 Å; nearest metal Ga at 2.92 Å", "moved_from_there_Å": 0.06, "in_the_perfect_film_in_r²SCAN": {"C_Q_MHz": -17.1, "η": 0.13}, "C_Q_MHz": {"r²SCAN": -11.5, "LAK": -11.6, "HSE06": -11.7}, "η": {"r²SCAN": 0.47, "LAK": 0.44, "HSE06": 0.46}}], "other_atoms_within_4_Å": {"columns": "the atom (and its neighbours), its distance from the defect in Å, C_Q in MHz in the perfect film in r²SCAN, the same here in r²SCAN, LAK and HSE06, and η here in r²SCAN", "rows": ["O 163 (Ga3) 1.61 4.85 -4.39 -4.20 -4.53 0.75", "Ga 7 (4 O and 1 H, was 5 O) 1.92 -17.0 8.3 8.4 8.7 0.20", "Ga 6 (5 O) 2.18 -12.5 -10.2 -10.4 -10.4 0.90", "Ga 61 (4 O) 2.25 2.2 13.8 14.0 14.3 0.78", "O 171 (Ga4, was Ga3) 2.28 -4.86 -3.84 -3.67 -3.95 0.81", "O 85 (Ga4) 2.38 3.40 3.78 3.57 3.92 0.35", "Ga 12 (5 O) 2.52 15.4 10.5 10.5 10.8 0.61", "O 80 (Ga3) 2.54 7.04 6.49 6.18 6.65 0.36", "O 118 (Ga3) 2.56 3.07 4.64 4.50 4.73 0.39", "Ga 36 (4 O) 2.63 32.7 28.2 28.4 28.8 0.24", "O 121 (Ga3) 2.67 5.34 5.08 4.80 5.25 0.66", "O 175 (Ga3) 2.69 5.91 5.63 5.30 5.84 0.20", "O 90 (Ga4) 2.74 3.86 3.63 3.50 3.72 0.15", "Ga 39 (4 O) 2.76 24.8 22.4 22.5 23.2 0.90", "Ga 9 (4 O) 2.78 -18.4 18.6 18.5 19.0 0.48", "O 116 (Ga3) 2.85 5.80 6.26 5.88 6.47 0.38", "O 161 (Ga3) 2.89 5.24 5.43 5.14 5.55 0.63", "Ga 24 (4 O) 2.90 20.8 26.6 26.8 27.5 0.48", "O 158 (Ga3) 2.94 5.96 6.24 5.92 6.38 0.70", "O 87 (Ga4) 3.08 2.23 -2.12 -2.07 -2.11 0.89", "O 166 (Ga3) 3.16 5.21 4.93 4.67 5.10 0.33", "O 73 (Ga3) 3.17 5.79 5.46 5.16 5.64 0.94", "O 102 (Ga3) 3.22 5.12 5.13 4.85 5.29 0.39", "Ga 1 (5 O) 3.22 6.2 -8.1 -8.3 -8.3 0.58", "O 154 (Ga3) 3.28 5.82 6.19 5.79 6.42 0.35", "Ga 17 (5 O) 3.38 20.9 -17.0 -17.2 -17.5 0.80", "O 107 (Ga3) 3.43 4.96 5.09 4.85 5.23 0.50", "O 160 (Ga3) 3.45 5.25 5.96 5.73 6.08 0.35", "Ga 5 (5 O) 3.50 17.2 16.2 16.5 16.9 0.41", "O 108 (Ga3) 3.56 5.55 6.01 5.60 6.21 0.08", "O 176 (Ga3) 3.59 -3.49 -3.26 -3.09 -3.39 0.74", "O 104 (Ga4, was Ga3) 3.70 -3.33 -3.14 -2.95 -3.27 0.49", "O 127 (Ga3) 3.72 4.93 4.80 4.44 5.02 0.36", "Ga 27 (5 O) 3.78 -15.7 -18.6 -18.6 -19.2 0.63", "Ga 32 (4 O) 3.80 -15.2 -16.5 -16.5 -17.2 0.39", "O 130 (Ga3) 3.86 4.75 4.74 4.44 4.88 0.43", "Ga 16 (6 O, was 5 O) 3.87 29.8 23.2 23.4 23.9 0.57"]}, "run_times": ["r²SCAN ground state, with core levels and field gradients, in VASP, 2 runs (180 to 181 atoms): 475 to 659 s each on 16 vCPUs (AMD EPYC, Intel Xeon).", "LAK ground state, with core levels and field gradients, in VASP (181 atoms): 632 s on 16 vCPUs (Intel Xeon).", "HSE06 ground state, with core levels and field gradients, in VASP (181 atoms): 3,801 s on 16 vCPUs (AMD EPYC)."]}